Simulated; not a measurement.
{"molecule": "RhCp(CO)(SMe2)", "what": "The cross section and rate for the ionisation of carbonyl(cyclopentadienyl)(dimethyl sulfide)rhodium by electrons, with its polarisability, in the gas", "formula": "C8H11ORhS", "ligands": {"Cp": "cyclopentadienyl", "CO": "carbonyl", "SMe2": "dimethyl sulfide"}, "about": "Each species is calculated as one molecule in vacuum, in its lowest form found. Molecules are chosen to fill series, and some have never been made.", "series": ["The ions of MCp(CO)(SMe2), in the gas", "The ions of RhCp(CO)L (L neutral), in the gas"], "method": {"structure": "The lowest form found of the neutral, a singlet, from starts that the learned potential OrbMol-v2 proposed. It was relaxed in ωB97X-D3(BJ), in PySCF.", "cross_section": "The binary-encounter-Bethe (BEB) model of Kim and Rudd (Phys. Rev. A 50, 3954), a formula with no fitted constant, on the binding and kinetic energies of Hartree–Fock orbitals from PySCF 2.15.1. Those are in def2-TZVP. The level with the largest share (92%) of the orbital that ωB97X-D3(BJ)'s ion lacks is moved to ωB97M-V's vertical ionisation energy, as is any that lies above that, and the others keep Hartree–Fock's energies, which are often too deep. The rates depend strongly on those levels, so they're rougher than the peak. It's the total over all the ions that a collision gives, but leaves out excitation followed by autoionisation. Orbitals of like energies are listed together. Atoms beyond Ne have that basis uncontracted, and SBKJC core potentials, after Huo and Kim (Chem. Phys. Lett. 319, 576). Ionisation from those cores is left out.", "on_G₀W₀'s_levels": "The same sum, on ωB97X-D3(BJ)'s orbitals in that basis, with their binding energies from PySCF's G₀W₀ (density-fitted, by analytic continuation), and with no level moved. Each estimates a band of the photoelectron spectrum, without spin–orbit coupling, though beyond about 20 eV a real band often breaks up into satellites. Levels that DFT puts deeper than 40 eV only keep DFT's energies, and are marked so. A level's make-up is Löwdin's, in the free atoms' orbitals.", "dipole_and_polarisability": "ωB97M-V without its VV10 term, in PySCF, with all electrons in x2c-TZVPPall and diffuse functions. The polarisability is the electronic part alone, from the dipole in small static fields."}, "checks_against_measurements": ["On 1 measured peak cross section of a transition metal's compound, BEB on Hartree–Fock's levels is off by 0.30 Å² (2.0%), but that is too few to judge. BEB on G₀W₀'s levels is off by 9.7%.", "The rates, and the cross sections away from the peak, aren't checked.", "On 23 measured first photoelectron bands of transition metals' compounds (mostly closed shells), G₀W₀ is off by a mean of 0.25 eV (2.6%) and at most 0.7 eV, which passes the limit of 5% that was set beforehand. Their deeper levels aren't checked.", "On 16 measured polarisabilities (of hydrides, halides, three metallocenes and OsO4), ωB97M-V is off by a mean of 0.31 Å³ (3.6%), which passes the limit of 6% that was set beforehand, as do its trends. It had no case like this one, so this counts as unchecked."], "vertical_ionisation_energy_eV": {"ωB97M-V": 6.64, "PBE0-D3(BJ)": 6.57, "r²SCAN-D4": 6.56, "B2GP-PLYP-D3(BJ)": 6.72}, "Hartree–Fock_orbitals_[binding_eV,kinetic_eV,electrons]": [[6.9, 41.8, 2, "moved to the ionisation energy"], [9.0, 32.4, 2], [9.3, 61.2, 2], [10.4, 69.7, 2], [10.5, 51.9, 2], [11.1, 54.5, 2], [11.6, 41.7, 2], [13.6, 35.6, 2], [14.2, 33.4, 8], [14.8, 33.0, 2], [15.2, 34.4, 2], [15.8, 28.9, 2], [16.2, 46.1, 2], [16.3, 26.3, 2], [16.7, 50.5, 2], [17.0, 33.4, 4], [17.6, 38.5, 2], [19.2, 27.1, 2], [19.9, 35.8, 4], [21.1, 66.4, 2], [22.8, 25.7, 2], [26.0, 41.2, 4], [26.3, 34.1, 2], [29.8, 22.0, 2], [31.7, 38.2, 2], [39.8, 76.8, 2], [63.7, 64.8, 6], [101.1, 43.2, 2], [306.2, 436.0, 16], [560.9, 794.4, 2]], "BEB_cross_section_Å²": {"8 eV": 0.397, "10 eV": 1.2, "12 eV": 2.57, "15 eV": 5.06, "20 eV": 10.5, "30 eV": 19.1, "50 eV": 26.5, "70 eV": 28.2, "100 eV": 27.7, "200 eV": 22.3, "500 eV": 13.2, "1000 eV": 8.05}, "its_peak": {"eV": 76, "Å²": 28.3}, "BEB_rate_coefficient_for_Maxwellian_electrons_m³_per_s": {"kT = 2 eV": {"value": 1.6e-15, "with_the_methods'_highest_and_lowest_ionisation_energies": [1.5e-15, 1.6e-15]}, "kT = 3 eV": {"value": 8.6e-15, "with_the_methods'_highest_and_lowest_ionisation_energies": [8.4e-15, 8.8e-15]}, "kT = 5 eV": {"value": 4.4e-14, "with_the_methods'_highest_and_lowest_ionisation_energies": [4.3e-14, 4.4e-14]}, "kT = 10 eV": {"value": 2e-13, "with_the_methods'_highest_and_lowest_ionisation_energies": [2e-13, 2e-13]}}, "on_G₀W₀'s_levels": {"G₀W₀_levels_[binding_eV,kinetic_eV,electrons,make-up]": [[6.6, 48.9, 2, "58% C 2p, 31% Rh 4d"], [7.4, 63.4, 2, "78% Rh 4d"], [8.2, 68.3, 2, "87% Rh 4d"], [8.7, 35.2, 2, "45% C 2p, 34% S 3p"], [8.9, 57.9, 2, "55% Rh 4d, 26% C 2p"], [9.8, 50.2, 2, "48% C 2p, 45% Rh 4d"], [10.6, 36.3, 2, "38% S 3p, 25% C 2p"], [12.3, 33.3, 2, "37% C 2p, 31% S 3p"], [12.9, 36.6, 6, "74% C 2p"], [13.3, 31.0, 4, "62% C 2p"], [13.8, 35.5, 2, "66% C 2p, 26% H 1s"], [14.5, 32.6, 2, "55% C 2p, 31% H 1s"], [14.6, 47.8, 4, "51% O 2p, 36% C 2p"], [14.8, 51.4, 2, "30% C 2p, 26% O 2p"], [15.1, 26.9, 2, "53% C 2p, 23% H 1s"], [15.7, 25.1, 2, "54% C 2p, 26% H 1s"], [15.8, 29.9, 2, "48% C 2p, 20% H 1s"], [17.3, 28.0, 2, "53% C 2p, 28% H 1s"], [17.7, 37.8, 4, "46% C 2p, 25% C 2s"], [17.9, 61.3, 2, "34% O 2p, 26% C 2s"], [20.2, 27.0, 2, "28% S 3s, 24% H 1s"], [22.2, 42.1, 4, "55% C 2s, 29% C 2p"], [23.2, 35.0, 2, "53% C 2s, 35% H 1s"], [25.5, 21.6, 2, "38% S 3s, 31% C 2s"], [26.7, 38.7, 2, "62% C 2s, 25% C 2p"], [33.3, 77.8, 2, "58% O 2s"], [55.8, 65.3, 4, "99% Rh 4p", "DFT's"], [56.6, 64.8, 2, "97% Rh 4p", "DFT's"], [89.4, 43.9, 2, "96% Rh 4s", "DFT's"], [280.2, 435.5, 16, "99% C 1s", "DFT's"], [524.1, 793.7, 2, "100% O 1s", "DFT's"]], "BEB_cross_section_Å²": {"8 eV": 0.469, "10 eV": 1.94, "12 eV": 3.89, "15 eV": 7.42, "20 eV": 14.5, "30 eV": 24.4, "50 eV": 32.2, "70 eV": 33.7, "100 eV": 32.7, "200 eV": 25.9, "500 eV": 15.2, "1000 eV": 9.22}, "its_peak": {"eV": 72, "Å²": 33.7}, "BEB_rate_coefficient_for_Maxwellian_electrons_m³_per_s": {"kT = 2 eV": 2.3e-15, "kT = 3 eV": 1.2e-14, "kT = 5 eV": 6e-14, "kT = 10 eV": 2.6e-13}, "agreement": "Its first level, at 6.58 eV, is 1% below ωB97M-V's vertical ionisation energy without its spin–orbit shift. Its peak is 19% above that on Hartree–Fock's levels, and its rate at kT = 3 eV is 44% above theirs."}, "in_ωB97M-V": {"dipole_moment_D": 2.85, "mean_polarisability_Å³": 22.6}, "atoms_in_ωB97X-D3(BJ)_Å": "Rh 0.000 0.000 0.000; C 0.225 1.668 1.557; C -1.153 1.399 1.232; C -1.500 0.094 1.732; C -0.311 -0.490 2.213; C 0.755 0.483 2.105; H 0.762 2.595 1.366; H -1.852 2.119 0.806; H -2.485 -0.367 1.696; H -0.209 -1.492 2.630; H 1.785 0.327 2.427; C -0.479 0.343 -1.728; O -0.747 0.519 -2.838; C 2.576 -1.022 -1.876; S 1.427 -1.647 -0.646; C 0.562 -2.851 -1.661; H 2.032 -0.594 -2.730; H 3.242 -1.831 -2.211; H 3.165 -0.233 -1.392; H 1.263 -3.627 -2.000; H -0.215 -3.302 -1.030; H 0.087 -2.360 -2.521", "run_times": ["ωB97X-D3(BJ) relaxations of a neutral species, with its vibrations, and its single points in four functionals and with spin–orbit coupling, and its ions at that structure, its Hartree–Fock orbitals and its dipole in small fields, in PySCF (22 atoms): 1,132 s on 16 vCPUs (Intel Xeon).", "ωB97X-D3(BJ) single points of a neutral and its cation, with the neutral's Hartree–Fock orbitals and G0W0 levels, in PySCF (22 atoms): 276 s on 16 vCPUs (AMD EPYC)."]}